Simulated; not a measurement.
{"step": "CCCHCC* → CCHCC* + C*", "face": "RuAl(110)", "about": "Part of a network of reactions for the thermal atomic layer deposition of RuAl on itself. The slab was cut from the crystal at rev-vdW-DF2's lattice (a = 2.993 Å), and is 6.3 Å thick, with its lowest 50% of atoms held and Al and Ru outermost. In rev-vdW-DF2 its surface energy is 42% above that of the lowest face that was tried, (100), at chemical potentials midway between those of the film's equilibria with its two neighbouring solids. In rev-vdW-DF2's tests of this slab with Cl, CO and an adatom, a finer k-mesh than the energies' moved an energy of adsorption by up to 0.007 eV (0.4%), a wider cell (where the site was the same) by 0.01 eV (0.6%), and more held layers by 0.05 eV (2.7%), where the percentages are of those energies' mean size. The clean slab has no moment in rev-vdW-DF2, but r²SCAN+rVV10 has a magnetic state that is 1 meV an atom lower, which isn't used.", "method": "Plane-wave PAW DFT in our DFT code. rev-vdW-DF2 made the structures and vibrations, from starts that learned potentials proposed, and r²SCAN+rVV10, optB88-vdW and RPBE are single points on those structures. optB88-vdW is close kin to rev-vdW-DF2, so their agreement shows little, and RPBE has no dispersion, so it binds large fragments too weakly. A star marks what is adsorbed. Each fragment is alone in its cell on a clean face, where a film that grows is crowded and rough. Energies are electronic, with no zero-point energy unless they say so. The slab is Al32Ru32, with its lowest 32 atoms held, in a cell of 1.01 nm² by 22.5 Å, with a dipole correction. Its k-mesh is 2×2 shifted for structures and 3×3 for energies, which are extrapolated from a Gaussian smearing of 0.2 eV. Each energy had a search for lower electronic states. rev-vdW-DF2's also tested for a magnet, and the other methods have spin only where it found one. Wavenumbers are with the slab held still, so by the reduced mass the stretch of a bond to one of its atoms is too low, by up to about half where that atom is much the lighter. Reactants and products are each at their lowest found, and apart, from runs that aren't among those timed here. Atoms count as bonded within 1.22 times the sum of their covalent radii plus 0.1 Å, and hollows of different stacking aren't told apart.", "search": "The learned potential PET-MAD began 18 scans and 40 guesses with the bonds half made, and refined the lowest, which it also tried at 24 other places. Another learned potential climbed from 32 copies of the lowest tops. DFT tried 3 of the lowest paths, and a lower one may exist. Moves between sites and conformers are taken to be faster than the step. One calculator jumped between all these structures, which is the likely cause of any warning on its trajectory's energy.", "known_errors": ["Against 15 barriers of small molecules on Ru, Rh, Ir and NiAl, derived from measurements (three are those of functionals that match molecular beams, one of them RPBE), the mean absolute error was 0.41 eV (46% of the mean size) in rev-vdW-DF2, 0.50 (55%) in r²SCAN+rVV10, 0.35 (39%) in optB88-vdW and 0.16 (18%) in RPBE. On average rev-vdW-DF2 put the 7 from the gas 0.56 eV (77%) too low, the 5 splittings on the surface 0.29 eV (31%) too low and the 3 recombinations 0.28 eV (22%) too high. In rev-vdW-DF2, 29 differences between them of over 0.2 eV (0.87 on average) were 58% off, and 86% had the right sign. So rev-vdW-DF2 missed our pass mark (0.2 eV and 25%, with differences under 50% off and 85% right in sign). RPBE met it. Trends between faces are barely tested. No measured case had a halogen, a precursor or a large ligand, or was on Mo or a silicide.", "A random 162 steps were searched again on PET-MAD alone, about three times as hard and from another seed. In rev-vdW-DF2 its top was over 0.1 eV lower (about 14% of a typical barrier) in 24, and that much higher in 11. Only 10 of the lower ones were converged saddles that lead to the products, and those were at most 0.5 eV lower.", "As a test of the program alone, VASP made r²SCAN+rVV10 single points on the same structures for 1099 steps of smaller fragments without spin. Its barriers differed from our DFT code's by a mean 0.004 eV (0.6% of their mean size), and by at most 0.03."], "outcome": "The top is a saddle that was converged on DFT's forces, with a negative curvature along its mode. DFT relaxations from its two sides gave the structures before and after it. Those could stop at 0.05 eV/Å, so either may be a shelf and no true minimum.", "top_above_the_reactants_eV": {"rev-vdW-DF2": 1.62, "r²SCAN+rVV10": 1.7, "optB88-vdW": 1.61, "RPBE": 1.64, "range": "0.09 eV, 5% of their mean size (0.09 eV without RPBE)"}, "reaction_energy_eV": {"rev-vdW-DF2": -0.23, "r²SCAN+rVV10": -0.29, "optB88-vdW": -0.21, "RPBE": -0.33, "range": "0.12 eV, 45% of their mean size (0.08 eV without RPBE)", "signs": "agree"}, "rates": {"about": "By transition-state theory, at kT/h over the highest in free energy of the top and the two sides, with no tunnelling, diffusion or count of equivalent paths. Where two fragments meet, a constant is per site, and is to be multiplied by both coverages. The adsorbate's atoms vibrate harmonically on a rigid slab, with imaginary modes and those under 50 cm⁻¹ raised to that, which understates the entropy of what is loosely bound.", "°C": [200, 300, 400], "forward": {"rev-vdW-DF2_zero_point_change_to_the_top_eV": -0.06, "rev-vdW-DF2_prefactor_over_the_top_at_300_°C_per_s": "1.0e+13", "log10_rate_constant_per_s": {"rev-vdW-DF2": [-3.7, -0.7, 1.4], "r²SCAN+rVV10": [-4.5, -1.4, 0.8], "optB88-vdW": [-3.6, -0.6, 1.4], "RPBE": [-3.8, -0.9, 1.3], "range": [0.9, 0.8, 0.6], "range_without_RPBE": [0.9, 0.8, 0.6]}}, "backward": {"rev-vdW-DF2_zero_point_change_to_the_top_eV": 0.0, "rev-vdW-DF2_prefactor_over_the_top_at_300_°C_per_s": "1.7e+12", "log10_rate_constant_per_s": {"rev-vdW-DF2": [-7.5, -4.1, -1.7], "r²SCAN+rVV10": [-8.9, -5.2, -2.6], "optB88-vdW": [-7.1, -3.8, -1.4], "RPBE": [-8.7, -5.1, -2.5], "range": [1.8, 1.4, 1.2], "range_without_RPBE": [1.8, 1.4, 1.2]}}}, "in_rev-vdW-DF2": {"apart": {"CCCHCC*": "C to 1 Al and 2 Ru (×3); C to 1 Ru; C to 2 Al and 1 Ru", "C*": "C to 2 Al and 2 Ru", "CCHCC*": "C to 2 Al and 1 Ru (×2); C to 1 Ru; C to 1 Al and 2 Ru"}, "along_the_path": {"before": {"eV_against_the_top_on_the_structures_mesh": -1.62, "parting_C1–C2_Å": 1.36, "bonded": "C to 1 Al and 2 Ru (×3); C to 2 Al and 1 Ru; C to 1 Ru"}, "top": {"eV_against_the_top_on_the_structures_mesh": 0.0, "parting_C1–C2_Å": 2.15, "bonded": "C to 1 Al and 2 Ru (×3); C to 2 Al and 2 Ru; C to 1 Ru"}, "after": {"eV_against_the_top_on_the_structures_mesh": -0.71, "parting_C1–C2_Å": 3.0, "bonded": "C to 1 Al and 2 Ru (×2); C to 2 Al and 2 Ru; C to 1 Ru; C to 2 Ru"}}, "at_the_top": {"bonds_to_the_slab_Å": {"C1–Ru(s)": [1.87, 1.91], "C1–Al(s)": [2.21], "C2–Al(s)": [2.06, 2.08], "C2–Ru(s)": [2.2, 2.31], "C3–Ru(s)": [2.22], "C5–Ru(s)": [2.15, 2.15], "C5–Al(s)": [2.53], "C6–Al(s)": [1.93], "C6–Ru(s)": [2.11, 2.31]}, "own_bonds_Å": {"C2–C3": 1.43, "C3–H4": 1.09, "C3–C5": 1.46, "C5–C6": 1.35}, "bader_charge_e": -2.81, "bader_charges_e": {"C1": -0.67, "C2": -1.03, "C3": -0.02, "H4": 0.08, "C5": -0.36, "C6": -0.81}, "work_function_eV": {"clean": 4.91, "with_it": 4.9}, "d_band_centre_of_the_bonded_atoms_when_clean_eV": -0.83, "largest_move_of_a_slab_atom_Å": 0.29, "wavenumbers_cm-1": "317i 243 283 343 343 365 433 463 485 545 583 626 800 990 1151 1242 1498 3033", "structure_Å": "C1 0.00 0.00 1.19; C2 -0.40 2.11 1.08; C3 -1.02 2.97 2.02; H4 -1.60 2.65 2.89; C5 -1.00 4.38 1.64; C6 -2.00 5.25 1.40; Al(s) -1.62 0.85 -0.04; Ru(s) -0.55 -1.39 0.07; Ru(s) 1.19 0.98 0.05; Al(s) 0.62 3.47 -0.08; Ru(s) -2.10 3.33 0.12; Ru(s) -0.40 5.79 0.13; Al(s) -3.20 5.96 0.06"}}, "run_times": ["a search for a fragment's poses with the learned potential PET-MAD (70 atoms): 294 s on 16 vCPUs (AMD EPYC).", "a search for a step's saddles with the learned potential PET-MAD (70 atoms): 276 s on 16 vCPUs (AMD EPYC).", "rev-vdW-DF2 search for a saddle and its ends in our DFT code, with the learned potential PET-MAD choosing the steps, 2 runs (70 atoms): 344 to 516 s each on 16 vCPUs (AMD EPYC, Intel Xeon).", "rev-vdW-DF2 relaxation of a slab in our DFT code (64 atoms): 22 s on 16 vCPUs (AMD EPYC).", "rev-vdW-DF2 single point on a slab in our DFT code, with a search for lower electronic states, 3 runs (64 to 70 atoms): 40 to 566 s each on 16 vCPUs (AMD EPYC, Intel Xeon).", "r²SCAN+rVV10 single point on a slab in our DFT code, with a search for lower electronic states, 2 runs (64 to 70 atoms): 60 to 109 s each on 16 vCPUs (AMD EPYC, Intel Xeon).", "optB88-vdW single point on a slab in our DFT code, with a search for lower electronic states, 2 runs (64 to 70 atoms): 35 to 61 s each on 16 vCPUs (AMD EPYC, Intel Xeon).", "RPBE single point on a slab in our DFT code, with a search for lower electronic states, 2 runs (64 to 70 atoms): 22 to 33 s each on 16 vCPUs (AMD EPYC, Intel Xeon).", "searches for saddles and their ends with a learned potential, and not DFT (70 atoms): 21 s on one shared H100.", "rev-vdW-DF2 force constants of an adsorbate by finite differences in our DFT code (70 atoms): 460 s on 16 vCPUs (Intel Xeon)."]}